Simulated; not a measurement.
{"formula": "In3Ga2Sn3", "space_group": "P-1", "property": "relaxed structure and formation energy", "method": {"name": "r²SCAN", "program": "dft", "known_error": "On alloys and other crystals with few anions or none in our tests, it missed measured formation enthalpies by 0.05 eV per atom and volumes by 1.5% on average. Its competing phases and elements may have used any of our builds. Put on one zero, their energies agreed within 0.13 meV per atom in nine of ten, but about one magnetic run in fifty ended in another state."}, "notes": ["DFT took every step of the relaxation. No distortion of lower symmetry was looked for, except any that an order of spins or orbitals brings, so the crystal may be unstable against one.", "The values with spin–orbit coupling rest on a further run, with no atom moved. All the others leave it out.", "The hull is built from a list of measured and predicted phases of these elements, in the same method. Most of those were relaxed by a learned potential and then loosely by DFT, which in a few left the potential's cell as it was.", "The states at the Fermi level are averaged over about 0.1 eV.", "A label such as In1 counts that element's sites, in the structure's order.", "The formation energy is relative to tetragonal In, α-Ga and grey Sn.", "Our list of phases has no other structure of this formula, so none was compared.", "r²SCAN puts grey tin, the reference for Sn, about 0.1 eV per atom too far below white tin, the metal (against the real difference in Mehl et al., arXiv:2010.07168). So a metal's formation energy can be about 0.1 eV too high for each Sn atom, as our fit to measured intermetallics also finds, with a wide scatter. That changes its energy above the hull only where elemental Sn is a competing phase."], "caution": "Some of these results are doubtful; see the notes after them.", "values": {"formation_energy_eV_per_atom": 0.118, "energy_above_hull_meV_per_atom": 118, "cohesive_energy_eV_per_atom": 2.71, "band_gap_eV": 0.0, "states_at_fermi_level_per_eV_per_atom": 0.42, "unenhanced_sommerfeld_coefficient_mJ_per_K2_per_mol_of_atoms": 0.98, "density_g_per_cm3": 6.79, "volume_Å3_per_atom": 25.68, "magnetic_order": "none", "formation_energy_with_spin_orbit_eV_per_atom": 0.12, "band_gap_with_spin_orbit_eV": 0.0, "states_at_fermi_level_with_spin_orbit_per_eV_per_atom": 0.42, "dimensions_of_bonding": 3, "is_polar": false, "nearest_neighbours_Å": {"Ga–Ga": 2.59, "Ga–Sn": 2.82, "In–Sn": 2.94}, "neighbours": {"In1": "4 Sn (2 at 2.94 and 2 at 3.15 Å) and 4 In (2 at 3.25 and 2 at 3.44 Å)", "In2": "6 Sn at 3.09 to 3.44 Å, 2 In at 3.25 and 3.44 Å and 2 Ga at 3.34 and 3.44 Å", "Ga": "3 Ga (1 at 2.59, 1 at 2.89 and 1 at 3.10 Å), 4 Sn at 2.82 to 3.14 Å and 2 In at 3.34 and 3.44 Å", "Sn1": "8 In at 2.94 to 3.44 Å [distorted cube]", "Sn2": "4 Ga at 2.82 to 3.14 Å and 4 In at 3.09 to 3.37 Å"}, "lowest_mixture_of_other_formulas": [{"formula": "In", "share_of_atoms": 0.375}, {"formula": "Sn", "share_of_atoms": 0.375}, {"formula": "Ga", "share_of_atoms": 0.25}], "energy_above_that_mixture_meV_per_atom": 118, "lower_form_from_a_second_start": {"space_group": "P-1", "cell": {"a": 4.293, "b": 6.203, "c": 7.889, "alpha": 86.59, "beta": 95.64, "gamma": 107.26}, "sites": [["In", "1a", 0, 0, 0], ["In", "2i", 0.1314, 0.6194, 0.2716], ["Ga", "2i", 0.2365, 0.2362, 0.4956], ["Sn", "1e", 0.5, 0.5, 0], ["Sn", "2i", 0.3713, 0.8765, 0.7272]]}}, "structure": {"cell": {"a": 4.257, "b": 4.364, "c": 11.144, "alpha": 94.75, "beta": 93.49, "gamma": 93.84}, "sites": [["In", "1a", 0, 0, 0], ["In", "2i", 0.0915, 0.5868, 0.2277], ["Ga", "2i", 0.2141, 0.3033, 0.5043], ["Sn", "1e", 0.5, 0.5, 0], ["Sn", "2i", 0.3759, 0.8907, 0.6758]], "relaxed_in": "r²SCAN", "before_relaxation": {"source": "a calculated one from the Alexandria database", "space_group": "P-1", "cell": {"a": 4.149, "b": 4.994, "c": 10.298, "alpha": 103.14, "beta": 100.99, "gamma": 90.55}, "sites": [["In", "1a", 0, 0, 0], ["In", "2i", 0.1307, 0.6384, 0.2592], ["Ga", "2i", 0.2512, 0.2525, 0.505], ["Sn", "1e", 0.5, 0.5, 0], ["Sn", "2i", 0.3577, 0.849, 0.7151]]}}, "notes_on_the_results": {"notes": ["The crystal's relaxation moved far from the starting structure.", "Started from a learned potential's guess instead, DFT relaxes the crystal into another form, with space group P-1 and 24.95 Å³ per atom, which is 28 meV per atom lower, and which the energy above the hull doesn't count.", "Neighbours in that form: In1 has 6 Sn (2 at 3.06 and 4 at 3.21 Å) and 2 In at 3.23 Å. In2 has 3 Ga (1 at 2.88, 1 at 2.99 and 1 at 3.05 Å), 4 Sn (1 at 3.03, 1 at 3.19 and 2 at 3.22 Å) and 1 In at 3.23 Å. Ga has 3 Sn (1 at 2.80, 1 at 2.92 and 1 at 2.95 Å), 3 In (1 at 2.88, 1 at 2.99 and 1 at 3.05 Å) and 1 Ga at 3.03 Å. Sn1 has 6 In (2 at 3.03, 2 at 3.21 and 2 at 3.22 Å) and 2 Sn at 3.21 Å. Sn2 has 3 Ga (1 at 2.80, 1 at 2.92 and 1 at 2.95 Å), 4 In at 3.06 to 3.22 Å and 1 Sn at 3.21 Å.", "The other values and the later notes are of the crystal, and not of that form.", "No moments survive from a start with parallel spins."]}, "run_times": {"relaxation_and_ground_state": ["The learned potential PET-MAD, first guess at the structure, which DFT may not use (8 atoms): 12 s on 4 vCPUs (AMD EPYC).", "r²SCAN single point, 3 runs (8 atoms): from 21 s (168 k-points, light settings) to 22 s (48 k-points, spin-polarised) on 4 vCPUs (Intel Xeon), summing to 65 s.", "r²SCAN single point, 4 runs (8 atoms): from 11 s (196 k-points, light settings) to 22 s (480 k-points) on 16 vCPUs (Intel Xeon), summing to 60 s.", "r²SCAN relaxation, 7 runs (8 atoms): from 14 s (100 k-points, 6 steps) to 3.1 min (480 k-points, 21 steps) on 16 vCPUs (Intel Xeon), summing to 8.9 min.", "r²SCAN single point with band energies (8 atoms, 240 k-points, bands at 569 k-points): 28 s on 16 vCPUs (Intel Xeon).", "r²SCAN single point with density of states (8 atoms, 112 k-points, 896-point k-mesh for the density of states): 16 s on 16 vCPUs (Intel Xeon).", "r²SCAN+SOC single point with density of states (8 atoms, 112 k-points, 896-point k-mesh for the density of states): 66 s on 16 vCPUs (Intel Xeon).", "Together these used 3.2 vCPU-hours."]}}